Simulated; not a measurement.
{"formula": "CsTlBeBr4", "space_group": "P2_1/m", "property": "Bader charges", "method": {"name": "r²SCAN+rVV10, with Bader's analysis of the density", "program": "our DFT code", "known_error": "In our tests on over 100 crystals, our DFT code's and VASP's mean charges of an element differed by 0.01 e in the median, and by about 0.3 e at most, in perchlorates, where our DFT code's match a calculation with all the electrons."}, "notes": ["A Bader charge is not an oxidation state: in a salt it's usually smaller, and in an alloy it also counts how the atoms share the space.", "Our own script averages the atoms' charges, and gives any maximum of the density on a bond between two like atoms of a non-metal or metalloid to those atoms.", "The values leave out spin–orbit coupling.", "The remaining notes are on the crystal's structure and ground state.", "Without spin–orbit coupling, the gap in r²SCAN+rVV10 of a halide of Tl or Pb is typically about 10% too narrow.", "With spin–orbit coupling a gap in r²SCAN+rVV10 is usually too narrow, so it needn't be nearer the real one than the gap without."], "values": {"mean_charges_e": {"Cs": 0.86, "Tl": 0.7, "Be": 1.69, "Br": -0.81}, "mean_basin_volumes_Å3": {"Cs": 38.4, "Tl": 30.5, "Be": 2.1, "Br": 38.1}}, "structure": {"cell": {"a": 6.611, "b": 7.237, "c": 9.776, "beta": 107.06}, "sites": [["Cs", "2e", 0.2505, 0.25, 0.3932], ["Tl", "2e", 0.6704, 0.25, 0.9728], ["Be", "2e", 0.1241, 0.25, 0.7803], ["Br", "2e", 0.1802, 0.25, 0.0159], ["Br", "2e", 0.7864, 0.25, 0.6674], ["Br", "4f", 0.2726, 0.0028, 0.7249]], "relaxed_in": "r²SCAN+rVV10", "starting_structure": "a calculated one from the Alexandria database"}, "ground_state": {"method": "r²SCAN+rVV10", "program": "our DFT code", "energy_above_hull_meV_per_atom": 0, "magnetic_order": "none"}, "run_times": {"this_property": ["Our DFT code, r²SCAN+rVV10 single point with Bader charges (14 atoms, 90 k-points): 7 s on 16 vCPUs (AMD EPYC)."]}}